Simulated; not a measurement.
{"formula": "CdP2", "space_group": "P4_32_12", "property": "barrier to an ion's migration", "of": {"ion": "Cd", "charge": 2, "mechanism": "vacancy", "path": "the easiest that leads in all three directions"}, "method": {"name": "r²SCAN in a supercell, on paths from nudged elastic bands in the learned potential PET-MAD", "program": "The DFT code, with UPET 0.3.1 and ASE 3.30 for the paths", "known_error": "For doubly charged ions in crystals without moments we have compared only four barriers with measurements, which plain r²SCAN missed by 0.1 to 0.3 eV, three of them too low."}, "notes": ["The barrier is the least energy, above the lowest form of one isolated vacancy, at which the hops that were found join into one network in three directions. The energy to make the vacancy, its binding to other defects, and zero-point motion are left out.", "The supercell has 96 atoms and repeats every 10.6 Å, with the crystal's lattice held. The vacancy is made by removing Cd²⁺, against a uniform background charge, so no polaron goes with it.", "The potential's own figures and the size corrections come from structures that the learned potential PET-MAD relaxed and DFT didn't. The potential was trained on r²SCAN, and has no notion of charge.", "Each energy has its own size correction, for the strain between the defect and its periodic copies, which the potential finds in a cell of 192 atoms.", "The search follows a limited number of forms and hops, and can miss a lower path.", "Fixed settings of the search for hops, unless a run says otherwise: BFGS relaxes the defect's forms to 0.015 eV/Å or for 150 steps, whichever comes first. Each hop is first relaxed halfway along, in up to 5 of the roomiest ways past the atoms in between. Only hops that may bear on a barrier, and a few more, get a band, by one of those ways. Another way gets one only if its middle lies below that band's top, so a lower way can be missed. A band starts with 5 to 9 images between its ends, and has springs of 1 eV/Å² and the improved tangent. FIRE moves it to 0.3 eV/Å or for 25 steps, and then, with its top image climbing and looser limits for the others, to 0.04 eV/Å or for 80 steps. A band that passes a resting place is split there. A top image that hasn't settled is then moved on its own, by BFGS. A hop is given up if its ends relax to other places, if over 0.12 eV/Å is left on its top image, or if an atom jumps over 2.2 Å between images. In a larger cell BFGS relaxes each form and saddle to 0.01 eV/Å or for 110 steps, with a saddle kept from moving along its unstable mode, or along its band if none is found. It counts as lost there if its fastest atom's distance to one of its 4 nearest neighbours changes by over 0.3 Å. Any band still running 120 minutes into the search is stopped, and so is any relaxation at 180 minutes.", "Fixed settings of the denser bands in PET-MAD: up to 12 hops that still have no saddle, and may decide the easiest path or the barrier that was asked for, get such bands from two starts, and keep the lower. Those have 7 to 35 images between their ends, whatever number the run has set, and springs of 5 eV/Å². FIRE moves them whole for up to 250 steps, and only then do their top images climb, by BFGS. They are given up 220 minutes into the search, and in this potential the search's other two limits on time are 180 minutes longer than usual.", "Fixed settings of DFT's correction of a hop: it takes up to 10 quasi-Newton steps, which start from the potential's force constants and move no atom over 0.2 Å. They end once the next is predicted to change the energy by under 0.02 eV, or 0.06 after the last that is allowed, and that change is added. A saddle whose first forces reach 0.15 eV/Å (rms) is also tested by a step off it, if any step is left.", "The remaining notes are on the crystal's structure and ground state.", "The gap in r²SCAN is typically 20 to 30% too narrow, by our tests."], "structure": {"cell": {"a": 5.317, "c": 19.838}, "sites": [["Cd", "8b", 0.1264, 0.3477, 0.2016], ["P", "8b", 0.0202, 0.0231, 0.626], ["P", "8b", 0.1925, 0.7147, 0.4348]], "relaxed_in": "r²SCAN", "starting_structure": "a calculated one from the Materials Project"}, "values": {"barrier_in_all_three_directions_eV": 1.34, "hops_calculated_in_DFT": [{"between": "two Cd sites", "length_Å": 4.17, "saddle_above_the_lowest_form_eV": 1.34}], "neighbours_of_the_moving_ion": {"at_the_limiting_saddle": "3 P at 2.42 to 2.65 Å", "nearest_other_atom_there": "P at 2.93 Å", "nearest_P_there_had_they_not_moved": "1.99 to 2.60 Å", "nearest_P_when_it_is_on_its_lattice_site": "4 at 2.55 to 2.60 Å"}, "size_correction_in_the_barrier_eV": -0.01, "by_the_learned_potential_alone": {"barrier_in_all_three_directions_eV": 1.46, "energies_along_the_limiting_hop_without_size_correction_eV": [0.01, 0.21, 0.65, 1.07, 1.36, 1.47, 1.06, 0.36, 0.02], "limiting_hop_bows_by_Å": 0.5}}, "ground_state": {"method": "r²SCAN", "program": "dft", "energy_above_hull_meV_per_atom": 0, "magnetic_order": "none"}, "notes_on_the_results": {"notes": ["The path also needs 1 other kind of hop, with a lower saddle, which this calculation left to the potential.", "On the potential's vacancy and saddle, r²SCAN found forces of 0.09 eV/Å (rms). Relaxing them in r²SCAN moved atoms by up to 0.12 Å. That took 1 step for the vacancy and 1 step for the saddle.", "Of 8 candidate hops, the potential has a finished band for 5. With no correction for the cell's size, it has the limiting hop's top at 1.47 eV. The lowest hops that this calculation left to the potential are one of 4.23 Å, with its top at 0.81 eV; one of 4.05 Å, at 1.23 eV; one of 4.40 Å, at 1.38 eV. Those with no finished band include one of 5.32 Å along a, whose roughly relaxed middle lies at 2.56 eV.", "The easiest path, which crosses the crystal along ⟨110⟩, or along a like direction in a separate row, takes 0.72 eV, by a calculation that rests partly on structures which only the potential relaxed.", "In the supercell the potential has 0.81 eV for the saddle that limits its own easiest path, and on the same structures, with no atom moved, a second potential, PET-OMat, has 0.72 eV."]}, "run_times": {"this_property": ["The learned potential PET-MAD, relaxations and nudged elastic bands for a vacancy's hops, then single points of the smaller cell in PET-OMat (95 atoms, at least 5 paths, minima and saddles relaxed again with 191 atoms): 4.4 min on 16 vCPUs (AMD EPYC).", "The learned potential PET-MAD, finite-difference Hessian to precondition DFT's steps, 2 runs (95 atoms): 86 s to 1.8 min each on 4 vCPUs.", "r²SCAN single point, 4 runs (95 atoms, 1 k-point, charged cell): 16 to 18 s each on 16 vCPUs (AMD EPYC), summing to 67 s.", "Together these used 1.7 vCPU-hours."]}}